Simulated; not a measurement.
{"formula": "TlCdVCl6", "space_group": "C2/c", "property": "electric field gradients and quadrupole couplings", "method": {"name": "r²SCAN+U+rVV10 (U = 1 eV on V)", "program": "dft", "known_error": "In our tests on 74 crystals, none a known magnet or with a U, 83 quadrupole couplings lay typically 10% from the measured ones, but small ones can be far off, and in four salts with nearly degenerate d orbitals Fe's Mössbauer splittings were mostly 1.6 to 3 times too large."}, "notes": ["The gradients are for atoms at rest. Vzz is the tensor's principal value of largest size. A coupling is the size of eQVzz/h, for the isotope's tabulated quadrupole moment Q (Stone, IAEA, INDC(NDS)-0833, 2021). A site's number counts its element's sites in the structure's order.", "Spin–orbit coupling is left out, which can move the gradients at and beside Tl. In our tests it moved some heavy elements' by next to nothing, and Bi's in Bi₂Se₃ by over half.", "We haven't compared a gradient at Tl with measurement, so the known error doesn't cover it.", "The gradients are those of the magnetic state, whose order, uneven filling of the orbitals or slight distortion can give a site a gradient or an asymmetry that the structure's symmetry forbids. Where it makes a site's atoms differ, the largest is given. An NQR line leaves out the hyperfine field of that order, which would split it.", "The remaining notes are on the crystal's structure and ground state.", "In our tests on five chlorides and bromides, the gap in r²SCAN with a U was up to 1.5 eV too narrow.", "r²SCAN+U+rVV10 can choose the wrong magnetic order, or give one to a crystal that really has none.", "With a U, an order of the d orbitals can distort a crystal far more than it really does."], "caution": "Some of these results are doubtful; see the notes after them.", "structure": {"cell": {"a": 6.58, "b": 11.393, "c": 13.36, "beta": 90.69}, "sites": [["Tl", "4a", 0, 0, 0], ["Cd", "4e", 0, 0.3335, 0.25], ["V", "4e", 0, 0.6681, 0.25], ["Cl", "8f", 0.1192, 0.4873, 0.8578], ["Cl", "8f", 0.1684, 0.1945, 0.8566], ["Cl", "8f", 0.2048, 0.1794, 0.3548]], "relaxed_in": "r²SCAN+U+rVV10 (U = 1 eV on V)", "starting_structure": "a calculated one from the Alexandria database"}, "values": {"sites": {"Tl": {"Vzz_1e21_V_per_m2": -3.45, "asymmetry": 0.35}, "Cd": {"Vzz_1e21_V_per_m2": 1.99, "asymmetry": 0.75}, "V": {"Vzz_1e21_V_per_m2": 6.81, "asymmetry": 0.72, "isotope": "51V", "quadrupole_coupling_size_MHz": 8.57, "highest_NQR_line_MHz": 1.74}, "Cl1": {"Vzz_1e21_V_per_m2": -9.03, "asymmetry": 0.69, "Vzz_axis": "at 87° to its shortest bond (to V)", "isotope": "35Cl", "quadrupole_coupling_size_MHz": 17.8, "highest_NQR_line_MHz": 9.6}, "Cl2": {"Vzz_1e21_V_per_m2": -7.73, "asymmetry": 0.82, "Vzz_axis": "at 86° to its shortest bond (to V)", "isotope": "35Cl", "quadrupole_coupling_size_MHz": 15.3, "highest_NQR_line_MHz": 8.44}, "Cl3": {"Vzz_1e21_V_per_m2": -8.59, "asymmetry": 0.67, "Vzz_axis": "at 89° to its shortest bond (to V)", "isotope": "35Cl", "quadrupole_coupling_size_MHz": 17.0, "highest_NQR_line_MHz": 9.1}}}, "ground_state": {"method": "r²SCAN+U+rVV10", "program": "dft", "energy_above_hull_meV_per_atom": 36, "magnetic_order": "antiferromagnetic"}, "notes_on_the_results": {"notes": ["By Löwdin's projections, Cl1's p orbital along the axis of Vzz holds 1.94 electrons, and the two across it 1.79 each on average; Cl2's p orbital along the axis of Vzz holds 1.93 electrons, and the two across it 1.80 each on average; Cl3's p orbital along the axis of Vzz holds 1.94 electrons, and the two across it 1.80 each on average. These counts move charge from anions to cations, so they compare only between sites with like neighbours, and to about 0.03 electron. In our tests an imbalance of under 0.2 electron followed the gradient poorly.", "Where the asymmetry is near 1, Vzz's sign and axis say little.", "The remaining notes are on the crystal's structure and ground state.", "The crystal's relaxation began in space group P-31c with 18 atoms in the primitive cell, and didn't keep that symmetry.", "The electrons with a U may settle in several states, and this is the lowest that a search found in this cell."]}, "run_times": {"this_property": ["r²SCAN+U+rVV10 single point with electric field gradients (36 atoms, 48 k-points, spin-polarised): 2.7 min on 16 vCPUs (Intel Xeon).", "r²SCAN+U+rVV10 single point (36 atoms, 48 k-points, spin-polarised): 3.5 min on 16 vCPUs (Intel Xeon).", "Together these used 99 vCPU-minutes."]}}